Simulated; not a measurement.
{"formula": "SrB2C2", "space_group": "I4/mcm", "property": "large polarons", "method": {"name": "r²SCAN, by Fröhlich's model and Feynman's solution of it, from the band masses, the Born charges and the vibrations at Γ", "program": "dft", "known_error": "In our tests on six simple semiconductors and halides, the electrons' coupling lay within 20% of the value that follows from measurements in five (listed by Devreese, arXiv:cond-mat/0004497) and was half of it in CuCl (whose measured phonon we took from memory), and holes, edges of d or f bands and compounds of Pb, Bi or Po weren't tested."}, "notes": ["Masses are in electron masses, at the polar phonons' energy from each band edge, and α is the Fröhlich coupling. The model leaves out short-range forces, which can trap a carrier whatever its α.", "Here k is in the reciprocal vectors of the cell that is given."], "caution": "Some of these results are doubtful; see the notes after them.", "values": {"electron_frohlich_coupling": 0.498, "electron_polaron_binding_meV": 34, "electron_polaron_mass_m_e": 0.94, "hole_frohlich_coupling": 0.387, "hole_polaron_binding_meV": 27, "hole_polaron_mass_m_e": 0.57, "mean_longitudinal_polar_phonon_meV": 71}, "structure": {"cell": {"a": 5.395, "c": 8.146}, "sites": [["Sr", "4a", 0, 0, 0.25], ["B", "8h", 0.1396, 0.6396, 0], ["C", "8h", 0.3416, 0.8416, 0]], "relaxed_in": "r²SCAN", "starting_structure": "a calculated one, made by putting other elements into a structure from the Materials Project or the Crystallography Open Database and relaxing it with the learned potential PET-OMat"}, "ground_state": {"method": "r²SCAN", "program": "dft", "energy_above_hull_meV_per_atom": 0, "magnetic_order": "none"}, "notes_on_the_results": {"notes": ["ε∞ is 11.69 and ε₀ is 17.8, and 1/ε∞ − 1/ε₀, as a mean over directions, is 0.0319. The longitudinal polar modes that screen most lie between 30 and 151 meV. One mean stands for them only roughly.", "Electrons, at a point near k = (0, 0, 0.9): the conductivity mass is 0.87, and α uses ⟨√m⟩² = 0.94. Summed over the polar modes, α is 0.50, and with a mean phonon of 67 meV the length √(ħ/2mω) is 7.7 Å. The polaron is bound by 33.8 meV, and its mass is 0.94. By direction and band, the masses run from about 0.65 to 2.0 or more, so one mass stands for them only roughly.", "Holes, at a point near k = (0.27, 0.25, 0): the conductivity mass is 0.53, and α uses ⟨√m⟩² = 0.60. Summed over the polar modes, α is 0.39, and with a mean phonon of 69 meV the length √(ħ/2mω) is 9.6 Å. The polaron is bound by 26.7 meV, and its mass is 0.57. By direction and band, the masses run from about 0.28 to 1.0 or more, so one mass stands for them only roughly.", "With so narrow a calculated gap, ε∞ and a light band's mass can be far off, and the polarons' values with them.", "The remaining notes are on the crystal's structure and ground state.", "At its size, the gap in r²SCAN is typically 20 to 40% too narrow, by our tests, and can be under half the real one."]}, "run_times": {"this_property": ["r²SCAN DFPT Γ-point phonons, permittivity and Born charges with their ground state (10 atoms, 7×7×7 k-mesh, 11×11×11 k-mesh for the density and further k-points of its own for the field's response): 34 s on 16 vCPUs (AMD EPYC).", "r²SCAN single point with band energies, 2 runs (10 atoms, 200 k-points): 5 s (bands at 190 k-points) and 9 s (bands at 393 k-points) on 16 vCPUs (AMD EPYC).", "r²SCAN single point with band energies, 3 runs (10 atoms, 200 k-points): from 6 s to 8 s (both of those: bands at 1 k-point) on 4 vCPUs (AMD EPYC), summing to 21 s.", "Together these used 14 vCPU-minutes."]}}